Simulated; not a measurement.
{"formula": "Ba8In2Sn", "space_group": "C2/m", "property": "Mössbauer parameters", "of": {"nucleus": "119Sn"}, "method": {"name": "r²SCAN", "program": "dft", "known_error": "In our tests its isomer shifts missed 27 measured ones by 0.12 mm/s on average, and its splittings were typically a quarter off, and too large for tin(II)."}, "notes": ["The parameters are for atoms at rest. Velocities are for the γ ray of 23.87 keV. The splitting has the sign of eQVzz, for the excited level's tabulated quadrupole moment Q of −132 mb (Stone, IAEA, INDC(NDS)-0833, 2021).", "The hyperfine field rests on the calculated magnetic order, leaves out its orbital and dipolar parts, and isn't given as a value. At Sb in Pd₂MnSb it was 15% too large (Phys. Rev. C 13, OSTI 7362589).", "The isomer shift is against CaSnO₃ or SnO₂, from the density at the nucleus by a straight line that is fitted to the measured shifts of 27 sites. How well it ranks similar crystals hasn't been tested.", "Spin–orbit coupling is left out, which can move the gradients at and beside In and Sn. In our tests it moved some heavy elements' by next to nothing, and Bi's in Bi₂Se₃ by over half.", "The gradients are those of the magnetic state, whose order, uneven filling of the orbitals or slight distortion can give a site a gradient or an asymmetry that the structure's symmetry forbids."], "caution": "The crystal's structure or ground state is in some doubt; see the notes after the results.", "values": {"sites": {"Sn": {"isomer_shift_mm_per_s": 2.01, "quadrupole_splitting_mm_per_s": 0.71, "Vzz_1e21_V_per_m2": -8.01, "asymmetry": 0.67, "Vzz_axis": "at 42° to its shortest bond (to Ba)", "contact_hyperfine_field_T": null}}}, "structure": {"cell": {"a": 21.286, "b": 6.047, "c": 8.53, "beta": 109.86}, "sites": [["Ba", "4i", 0.099, 0, 0.4369], ["Ba", "4i", 0.165, 0, 0.9513], ["Ba", "4i", 0.2975, 0, 0.7005], ["Ba", "4i", 0.4735, 0, 0.2137], ["In", "4i", 0.3178, 0, 0.3062], ["Sn", "2a", 0, 0, 0]], "relaxed_in": "r²SCAN", "starting_structure": "a calculated one from the Alexandria database"}, "ground_state": {"method": "r²SCAN", "program": "dft", "energy_above_hull_meV_per_atom": 23, "magnetic_order": "ferromagnetic", "kind_of_order_is_decided_in_this_method": false}, "notes_on_the_results": {"notes": ["At Sn the calculation gives a contact hyperfine field of +8.8 T, counted as positive along the crystal's net spin moment.", "By Löwdin's projections, Sn's valence shell holds 1.42 s and 3.16 p electrons, of which the p orbital along the axis of Vzz holds 1.10 electrons, and the two across it 1.03 each on average. These counts move charge from anions to cations, so they compare only between sites with like neighbours, and to about 0.03 electron. In our tests an imbalance of under 0.2 electron followed the gradient poorly. In a few test crystals an s electron was worth about +3.6 mm/s of shift, and a p electron −0.4.", "The remaining notes are on the crystal's structure and ground state.", "DFT often gives a metal weak moments that the real one lacks, so this one's may not be real."]}, "run_times": {"this_property": ["r²SCAN single point with electric field gradients, 2 runs (11 atoms, spin-polarised): 65 s (200 k-points) and 2.4 min (384 k-points) on 16 vCPUs (AMD EPYC).", "r²SCAN single point (11 atoms, 200 k-points, spin-polarised): 78 s on 16 vCPUs (AMD EPYC).", "Together these used 76 vCPU-minutes."]}}